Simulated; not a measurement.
{"formula": "SrLa5Zn6", "space_group": "Cmmm", "property": "relaxed structure and formation energy", "method": {"name": "r²SCAN", "program": "dft", "known_error": "On alloys and other crystals with few anions or none in our tests, it missed measured formation enthalpies by 0.05 eV per atom and volumes by 1.5% on average. Its competing phases and elements may have used any of our builds. Put on one zero, their energies agreed within 0.13 meV per atom in nine of ten, but about one magnetic run in fifty ended in another state."}, "notes": ["A learned potential took the relaxation's first steps, and DFT finished it. No distortion of lower symmetry was looked for, except any that an order of spins or orbitals brings, so the crystal may be unstable against one.", "The hull is built from a list of measured and predicted phases of these elements, in the same method. Most of those were relaxed by a learned potential and then loosely by DFT, which in a few left the potential's cell as it was.", "The states at the Fermi level are averaged over about 0.1 eV.", "A label such as La1 counts that element's sites, in the structure's order.", "The formation energy is relative to fcc Sr (ferromagnetic in r²SCAN, unlike the real metal; the moments lower that metal by about 8 meV per Sr atom), double hcp La and hcp Zn.", "Our list of phases has no other structure of this formula, so none was compared."], "caution": "Some of these results are doubtful; see the notes after them.", "structure": {"cell": {"a": 5.342, "b": 16.015, "c": 7.529}, "sites": [["Sr", "2a", 0, 0, 0], ["La", "2d", 0, 0, 0.5], ["La", "4i", 0, 0.3362, 0], ["La", "4j", 0, 0.3322, 0.5], ["Zn", "4l", 0, 0.5, 0.2613], ["Zn", "8n", 0, 0.1706, 0.2501]], "relaxed_in": "r²SCAN", "before_relaxation": {"source": "a calculated one from the Alexandria database", "space_group": "Cmmm", "cell": {"a": 5.343, "b": 16.044, "c": 7.578}, "sites": [["Sr", "2a", 0, 0, 0], ["La", "2d", 0, 0, 0.5], ["La", "4i", 0, 0.3351, 0], ["La", "4j", 0, 0.3326, 0.5], ["Zn", "4l", 0, 0.5, 0.2597], ["Zn", "8n", 0, 0.1705, 0.252]]}}, "values": {"formation_energy_eV_per_atom": -0.297, "energy_above_hull_meV_per_atom": 22, "cohesive_energy_eV_per_atom": 2.82, "band_gap_eV": 0.0, "states_at_fermi_level_per_eV_per_atom": 0.91, "unenhanced_sommerfeld_coefficient_mJ_per_K2_per_mol_of_atoms": 2.14, "density_g_per_cm3": 6.05, "volume_Å3_per_atom": 26.84, "magnetic_order": "ferromagnetic", "kind_of_order_is_decided_in_this_method": false, "net_moment_μB_per_formula_unit": 0.85, "dimensions_of_bonding": 3, "is_polar": false, "nearest_neighbours_Å": {"La–Zn": 3.2, "Sr–Zn": 3.32}, "neighbours": {"Sr": "8 Zn at 3.32 Å and 6 La (4 at 3.74 and 2 at 3.76 Å)", "La1": "8 Zn (4 at 3.22 and 4 at 3.32 Å), 2 Sr at 3.76 Å and 4 La at 3.79 Å", "La2": "8 Zn (2 at 3.25, 4 at 3.27 and 2 at 3.28 Å), 2 Sr at 3.74 Å and 4 La (2 at 3.77 and 2 at 3.84 Å)", "La3": "8 Zn (2 at 3.20, 2 at 3.23 and 4 at 3.27 Å) and 6 La (2 at 3.75, 2 at 3.77 and 2 at 3.79 Å)", "Zn1": "6 La (2 at 3.22, 2 at 3.23 and 2 at 3.28 Å) and 2 Sr at 3.32 Å", "Zn2": "7 La at 3.20 to 3.32 Å and 1 Sr at 3.32 Å"}, "shortest_distances_of_other_pairs_Å": {"Zn–Zn": 3.59}, "lowest_mixture_of_other_formulas": [{"formula": "LaZn", "space_group": "Pm-3m", "share_of_atoms": 0.667, "formation_energy_eV_per_atom": -0.329, "structure_is_from": "the Materials Project"}, {"formula": "LaZn2", "space_group": "Imma", "share_of_atoms": 0.25, "formation_energy_eV_per_atom": -0.4, "structure_is_from": "the Materials Project"}, {"formula": "Sr", "share_of_atoms": 0.083}], "energy_above_that_mixture_meV_per_atom": 22}, "notes_on_the_results": {"notes": ["The relaxed crystal is itself among the listed phases, one from Alexandria.", "The magnetic order is undecided, since the lowest states are too close to rank with confidence. DFT often gives a metal weak moments that the real one lacks, so this one's may not be real."]}, "run_times": {"relaxation_and_ground_state": ["The learned potential PET-MAD, first guess at the structure, which DFT may not use (12 atoms): 16 s on 4 vCPUs (AMD EPYC).", "r²SCAN single point, 2 runs (12 atoms): 13 s (144 k-points, light settings) and 24 s (36 k-points, spin-polarised) on 4 vCPUs (AMD EPYC).", "r²SCAN single point, 9 runs (12 atoms): from 12 s to 36 s (both of those: 144 k-points, spin-polarised, light settings) on 16 vCPUs (AMD EPYC), summing to 3.3 min.", "r²SCAN relaxation (12 atoms, 144 k-points, spin-polarised, 4 steps): 23 s on 16 vCPUs (AMD EPYC).", "r²SCAN single point with band energies (12 atoms, 270 k-points, bands at 134 k-points, spin-polarised): 31 s on 16 vCPUs (AMD EPYC).", "Together these used 71 vCPU-minutes."]}}